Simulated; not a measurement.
{"material": "amorphous In₆₂Zn₂₉Ge₉ oxide", "family": "amorphous oxide semiconductors", "design": {"base": "In", "second": "Ge", "second_percent": 9, "third": "Zn", "third_percent": 29, "fourth": null, "fourth_percent": 0}, "nominal_atomic_percent": {"Ge": 3.75, "In": 25.83, "O": 58.33, "Zn": 12.08}, "method": "One cell of this glass, which learned potentials quenched from the melt and DFT then relaxed. One cell's values scatter about the glass's. Springs kept the hot anions from pairing. So fast a quench leaves more disorder than a real glass has, and the composition may really crystallise or unmix. VASP then calculated the cells in r²SCAN+rVV10 at one k-point, without spin. A cell counts as relaxed if no force is over 0.15 eV/Å. A learned potential proposes how the ions follow a strain or a field, and directions in which it slides are pinned. That can leave one cell's modulus a fifth too high. The moduli are Voigt's averages, an upper bound. Neighbours are counted within 1.32 times the cation's usual distance to its three nearest anions, and their means are over the cations. The mean bond length averages each kind of bond's median. The formation energy is from the elements' crystals and molecules, whose runs had their own cutoff and k-meshes, with no correction. The electrons' responses are plain r²SCAN's. ε∞ is from our DFT code, by perturbation theory on a 3×3×3 mesh, with the cells as VASP had relaxed them. The ions' part of κ is VASP's, with Born charges from a finite field at one k-point. The spectrum is VASP's, of independent electrons on a 3×3×3 mesh, with the empty bands raised by HSE06's shift. Tauc's line is fitted where α is 30,000 to 200,000 per cm, and no gap is given where it ends well below the cells' lowest transitions. The index is at 633 nm, from our DFT code's ε∞, with that spectrum's dispersion.", "check_against_measurements": {"summary": "Against measurements on dense films and bulk glasses of oxides and oxynitrides, this method's mean error, and its root-mean-square error in a change, were: density 1% low and 5% (45 cases); Young's modulus 18% low and 21% (29 cases); index 1% high and 3% (34 cases); dielectric constant κ 3% low and 37% (76 cases); Tauc gap 13% low and 23% (31 cases, and 1 with no value). Over amorphous materials of all sorts, they were 1% high and 2% for 50 bond lengths, and 1% high and 13% for 53 coordination numbers. No formation energy or thermal conductivity was compared. Those cases had ε∞ from VASP's finite field at one k-point, so the index and κ with our DFT code's ε∞ haven't been compared with measurements.", "properties": {"density": {"bar": "met", "least_change_taken_as_resolved": "12%"}, "Young's modulus": {"bar": "missed, with an error in a change of 21% (23% among films), against a bar of 11% and 64% for predicting no change", "least_change_taken_as_resolved": "26%"}, "refractive index": {"bar": "missed, with an error in a change of 4.1% among films, against a bar of 3.5% and 19% for predicting no change", "least_change_taken_as_resolved": "7%"}, "dielectric constant κ": {"bar": "missed, with an error in a change of 37% (45% among films), against a bar of 15% and 90% for predicting no change", "least_change_taken_as_resolved": "57%"}, "mean bond length": {"bar": "missed, with an error in a change of 2.7% among films, against a bar of 2% and 22% for predicting no change", "least_change_taken_as_resolved": "4%"}, "mean coordination number": {"bar": "missed, with an error in a change of 13% (15% among films), against a bar of 10% and 69% for predicting no change", "least_change_taken_as_resolved": "17%"}}}, "atoms_in_the_cell": {"Ge": 4, "In": 26, "O": 59, "Zn": 12}, "density_g_per_cm3": 6.468, "youngs_modulus_gpa": 109.089, "mean_coordination": 5.214, "mean_bond_length_angstrom": 2.101, "formation_energy_ev_per_atom": -1.741, "static_dielectric_constant": 15.099, "refractive_index": 2.152, "bulk_modulus_gpa": 123.438, "shear_modulus_gpa": 40.322, "electronic_dielectric_constant": 4.366, "hse06_gap_between_levels_at_gamma_ev": 2.307, "failures": [], "structure_from_the_learned_potential": {"cubic_cell_side_angstrom": 10.897, "positions_angstrom": {"Ge": [[1.78, 3.197, 0.517], [7.205, 1.301, 4.858], [9.042, 5.854, 1.438], [3.061, 10.397, 7.425]], "In": [[6.119, 6.325, 2.537], [6.505, 6.025, 10.111], [2.568, 0.529, 10.814], [7.91, 9.378, 2.613], [7.542, 0.532, 10.793], [3.372, 2.566, 6.15], [5.324, 9.125, 5.241], [5.228, 0.372, 2.229], [8.395, 4.719, 4.933], [10.719, 1.679, 5.216], [0.155, 7.181, 3.559], [0.254, 8.123, 7.489], [0.999, 8.447, 0.526], [0.393, 3.927, 3.465], [8.806, 0.145, 7.488], [0.398, 5.842, 9.664], [8.183, 8.12, 5.562], [2.431, 6.63, 5.937], [9.235, 3.267, 9.916], [8.837, 8.419, 10.528], [5.398, 5.704, 6.033], [2.552, 0.768, 3.701], [10.601, 0.783, 1.596], [6.466, 8.78, 8.17], [6.607, 2.876, 7.847], [3.416, 4.288, 8.834]], "O": [[10.058, 7.404, 1.28], [10.016, 4.571, 8.453], [10.644, 7.885, 9.552], [1.059, 6.199, 7.553], [1.714, 2.556, 4.62], [1.652, 8.027, 2.428], [4.677, 9.748, 7.263], [3.81, 10.253, 0.96], [9.452, 8.639, 3.9], [4.483, 7.323, 1.66], [2.006, 4.714, 10.319], [7.34, 2.828, 3.921], [0.54, 0.103, 3.801], [4.316, 1.867, 3.374], [6.84, 0.06, 3.668], [5.22, 7.887, 9.636], [7.929, 9.917, 9.302], [1.565, 5.575, 4.285], [0.544, 2.466, 10.29], [4.735, 5.01, 10.424], [4.044, 9.985, 3.741], [2.764, 0.511, 6.017], [7.653, 4.725, 1.705], [4.706, 4.609, 2.264], [7.138, 4.551, 6.722], [0.956, 8.06, 5.367], [4.116, 4.239, 5.122], [10.216, 3.78, 5.395], [8.028, 1.649, 8.806], [2.252, 8.842, 7.742], [0.753, 10.421, 0.178], [7.568, 7.052, 0.885], [8.974, 1.914, 0.585], [3.83, 6.035, 7.552], [6.289, 7.499, 6.493], [1.692, 1.634, 1.653], [9.167, 6.389, 6.093], [7.356, 4.232, 9.441], [4.05, 7.304, 4.81], [8.785, 0.944, 5.48], [6.54, 5.356, 4.273], [6.208, 1.857, 0.966], [9.733, 5.535, 3.142], [9.795, 9.355, 6.661], [7.206, 9.843, 6.422], [6.479, 9.888, 1.065], [6.708, 8.131, 3.769], [9.962, 4.954, 0.224], [2.615, 0.583, 8.73], [7.864, 7.16, 8.961], [1.903, 3.415, 7.504], [6.07, 1.675, 6.099], [9.096, 10.134, 1.084], [10.004, 2.344, 2.994], [4.573, 2.933, 7.878], [1.743, 4.331, 1.9], [2.321, 7.262, 10.352], [10.71, 1.127, 7.269], [3.352, 2.571, 10.775]], "Zn": [[5.458, 3.468, 3.771], [8.438, 5.637, 7.82], [3.131, 4.756, 3.402], [3.41, 8.242, 3.106], [8.174, 2.864, 2.114], [5.026, 3.36, 0.706], [3.452, 7.583, 8.782], [0.316, 4.452, 6.899], [3.38, 6.044, 0.587], [10.8, 9.667, 4.956], [4.964, 8.804, 0.432], [1.066, 1.885, 8.453]]}}, "structure_relaxed_by_dft": {"cubic_cell_side_angstrom": 10.871, "positions_angstrom": {"Ge": [[1.779, 3.192, 0.525], [7.177, 1.301, 4.845], [9.009, 5.838, 1.437], [3.04, 10.361, 7.4]], "In": [[6.088, 6.318, 2.54], [6.494, 6.006, 10.103], [2.564, 0.538, 10.791], [7.896, 9.338, 2.587], [7.52, 0.536, 10.754], [3.379, 2.553, 6.136], [5.309, 9.098, 5.228], [5.219, 0.372, 2.222], [8.382, 4.697, 4.92], [10.701, 1.67, 5.216], [0.154, 7.155, 3.546], [0.231, 8.077, 7.452], [0.997, 8.444, 0.523], [0.383, 3.913, 3.459], [8.788, 0.135, 7.474], [0.399, 5.833, 9.653], [8.169, 8.097, 5.538], [2.432, 6.609, 5.924], [9.221, 3.259, 9.891], [8.823, 8.405, 10.497], [5.394, 5.684, 6.022], [2.543, 0.774, 3.681], [10.57, 0.794, 1.59], [6.448, 8.752, 8.148], [6.593, 2.869, 7.833], [3.407, 4.283, 8.814]], "O": [[10.058, 7.37, 1.277], [9.998, 4.555, 8.437], [10.617, 7.874, 9.522], [1.074, 6.17, 7.548], [1.716, 2.556, 4.609], [1.646, 8.013, 2.421], [4.661, 9.709, 7.251], [3.789, 10.224, 0.967], [9.433, 8.607, 3.876], [4.473, 7.311, 1.656], [1.994, 4.695, 10.295], [7.324, 2.834, 3.91], [0.528, 0.111, 3.781], [4.315, 1.866, 3.374], [6.862, 0.077, 3.62], [5.207, 7.863, 9.61], [7.901, 9.898, 9.266], [1.546, 5.564, 4.282], [0.537, 2.448, 10.278], [4.722, 5.004, 10.401], [4.044, 9.975, 3.732], [2.755, 0.5, 5.985], [7.598, 4.716, 1.67], [4.68, 4.611, 2.256], [7.135, 4.531, 6.705], [0.963, 8.04, 5.351], [4.103, 4.236, 5.116], [10.191, 3.757, 5.392], [8.012, 1.647, 8.784], [2.223, 8.814, 7.732], [0.747, 10.415, 0.162], [7.553, 7.066, 0.907], [8.954, 1.901, 0.575], [3.831, 6.016, 7.533], [6.3, 7.462, 6.493], [1.694, 1.632, 1.669], [9.177, 6.375, 6.077], [7.339, 4.216, 9.426], [4.05, 7.291, 4.798], [8.752, 0.995, 5.508], [6.537, 5.36, 4.266], [6.212, 1.866, 0.98], [9.681, 5.513, 3.144], [9.76, 9.329, 6.628], [7.172, 9.834, 6.382], [6.46, 9.879, 1.043], [6.685, 8.119, 3.758], [9.939, 4.931, 0.231], [2.632, 0.584, 8.711], [7.85, 7.141, 8.957], [1.908, 3.398, 7.485], [6.018, 1.691, 6.071], [9.087, 10.101, 1.066], [9.965, 2.34, 2.984], [4.565, 2.92, 7.873], [1.738, 4.335, 1.904], [2.307, 7.239, 10.341], [10.701, 1.091, 7.262], [3.357, 2.564, 10.754]], "Zn": [[5.448, 3.468, 3.76], [8.429, 5.625, 7.806], [3.115, 4.742, 3.404], [3.401, 8.234, 3.091], [8.106, 2.844, 2.084], [5.028, 3.363, 0.704], [3.433, 7.562, 8.768], [0.324, 4.433, 6.883], [3.361, 6.016, 0.61], [10.786, 9.643, 4.931], [4.949, 8.779, 0.425], [1.067, 1.879, 8.442]]}}, "run_times": ["r²SCAN response to a field in our DFT code, 4 runs (98 to 101 atoms): 28 to 34 s each on one H100."]}